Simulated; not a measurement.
{"formula": "Li3PS4", "space_group": "Pmn2_1", "property": "relaxed structure and formation energy", "method": {"name": "r²SCAN", "program": "dft", "known_error": "On compounds other than oxides and halides in our tests, it missed measured formation enthalpies by 0.06 eV per atom and volumes by 1.6% on average. Its competing phases and elements may have used any of our builds. Put on one zero, their energies agreed within 0.13 meV per atom in nine of ten, but about one magnetic run in fifty ended in another state."}, "notes": ["A learned potential took the relaxation's first steps, and DFT finished it. No distortion of lower symmetry was looked for, except any that an order of spins or orbitals brings, so the crystal may be unstable against one.", "The hull is built from a list of measured and predicted phases of these elements, in the same method. Most of those were relaxed by a learned potential and then loosely by DFT, which in a few left the potential's cell as it was.", "A label such as Li1 counts that element's sites, in the structure's order.", "The formation energy is relative to bcc Li, black P (measured enthalpies usually start from red P or else from white P, which lies higher) and orthorhombic S₈.", "The gap in r²SCAN is typically 20 to 30% too narrow, by our tests."], "values": {"formation_energy_eV_per_atom": -1.08, "energy_above_hull_meV_per_atom": 0, "cohesive_energy_eV_per_atom": 3.57, "band_gap_eV": 3.17, "gap_is_direct": true, "least_direct_gap_eV": 3.17, "density_g_per_cm3": 1.9, "volume_Å3_per_atom": 19.67, "magnetic_order": "none", "dimensions_of_bonding": 3, "is_polar": true, "nearest_neighbours_Å": {"P–S": 2.05, "Li–S": 2.39}, "neighbours": {"Li1": "4 S (1 at 2.42, 1 at 2.48 and 2 at 2.56 Å) [LiS₄ tetrahedron, angles 106 to 117°]", "Li2": "4 S at 2.39 to 2.45 Å [LiS₄ tetrahedron, angles 105 to 113°]", "P": "4 S at 2.05 Å", "S1": "1 P at 2.05 Å and 3 Li (2 at 2.41 and 1 at 2.48 Å)", "S2": "1 P at 2.05 Å and 3 Li (2 at 2.39 and 1 at 2.42 Å)", "S3": "1 P at 2.05 Å and 3 Li (1 at 2.44, 1 at 2.45 and 1 at 2.56 Å)"}, "shortest_distances_of_other_pairs_Å": {"Li–Li": 3.63}, "lowest_mixture_of_other_formulas": [{"formula": "Li4P2S6", "space_group": "P-3m1", "share_of_atoms": 0.75, "formation_energy_eV_per_atom": -1.025}, {"formula": "Li2S", "space_group": "Fm-3m", "share_of_atoms": 0.188, "formation_energy_eV_per_atom": -1.511, "structure_is_from": "the Materials Project"}, {"formula": "S", "share_of_atoms": 0.062}], "energy_above_that_mixture_meV_per_atom": -27}, "structure": {"cell": {"a": 7.732, "b": 6.578, "c": 6.188}, "sites": [["Li", "2a", 0, 0.1467, 0], ["Li", "4b", 0.2435, 0.3162, 0.4904], ["P", "2a", 0, 0.8181, 0.4898], ["S", "2a", 0, 0.1117, 0.6001], ["S", "2a", 0, 0.8096, 0.1583], ["S", "4b", 0.2177, 0.6727, 0.5993]], "relaxed_in": "r²SCAN", "before_relaxation": {"source": "a calculated one from the Materials Cloud three-dimensional crystals database, as copied in the data set Massive Atomic Diversity", "space_group": "Pmn2_1", "cell": {"a": 7.683, "b": 6.542, "c": 6.136}, "sites": [["Li", "2a", 0, 0.1474, 0], ["Li", "4b", 0.2424, 0.3148, 0.4879], ["P", "2a", 0, 0.8169, 0.4876], ["S", "2a", 0, 0.112, 0.6006], ["S", "2a", 0, 0.8091, 0.1527], ["S", "4b", 0.2196, 0.6701, 0.5971]]}}, "notes_on_the_results": {"notes": ["Through its 4 S, each Li shares corners with 8 Li (Li–S–Li 97 to 112°) and 4 P. Through its 4 S, P shares corners with 12 Li.", "Another structure of this formula, one from the Materials Project in space group Pnma, lies 9 meV per atom above the crystal.", "The relaxed crystal is itself among the listed phases, one from OQMD.", "No moments survive from a start with parallel spins.", "The band gap is direct, at the zone-boundary point k = (0, 0.5, 0). The conduction bands are as low at a point near k = (0, 0.5, 0.13), to within 0.01 eV. Here k is in the reciprocal axes of the conventional cell."]}, "run_times": {"relaxation_and_ground_state": ["r²SCAN single point, 2 runs (16 atoms): 10 s (120 k-points) and 14 s (36 k-points, spin-polarised) on 4 vCPUs (AMD EPYC).", "r²SCAN relaxation (16 atoms, 36 k-points, 5 steps): 15 s on 4 vCPUs (AMD EPYC).", "r²SCAN single point with band energies (16 atoms, 36 k-points, bands at 57 k-points): 9 s on 16 vCPUs (AMD EPYC).", "r²SCAN single point with band energies (16 atoms, 36 k-points, bands at 18 k-points): 8 s on 4 vCPUs (AMD EPYC).", "Together these used 5.5 vCPU-minutes."]}}